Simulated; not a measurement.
{"formula": "LaMnIn5", "space_group": "P4/mmm", "property": "magnetic moments under pressure", "method": {"name": "r²SCAN, from cells of slightly less and more volume with the shape and atoms relaxed, at 0 K", "program": "dft", "known_error": "In our tests of r²SCAN on three strongly magnetic metals, the net moment's fall with pressure was within 12% of the measured one in two of them, but three times too small in YFe₂, and in 29 crystals whose d ln m/d ln V was 1 or more, another meta-GGA found no magnetic order in half, and typically differed by a factor of two in the rest."}, "notes": ["The remaining notes are on the crystal's structure and ground state.", "r²SCAN can give a metal moments that are too large, or that the real one lacks, and can choose the wrong order."], "structure": {"cell": {"a": 4.801, "c": 7.665}, "sites": [["La", "1a", 0, 0, 0], ["Mn", "1b", 0, 0, 0.5], ["In", "1c", 0.5, 0.5, 0], ["In", "4i", 0, 0.5, 0.3049]], "relaxed_in": "r²SCAN", "starting_structure": "a calculated one from the Alexandria database"}, "values": {"log_moment_slope_with_log_volume": 0.6, "hydrostatic_bulk_modulus_GPa": 54.2}, "ground_state": {"method": "r²SCAN", "program": "dft", "energy_above_hull_meV_per_atom": 0, "magnetic_order": "antiferromagnetic"}, "notes_on_the_results": {"notes": ["With 2% less and more volume (steps of 0.02 in ln V), and the shape and atoms relaxed, in the same magnetic order, the pressure changes by +1.14 and −1.03 GPa, which is a bulk modulus of 54.2 GPa. Each 1% of volume changes a by 0.38% and c by 0.23%.", "The integral of the spin density's size, which is 0.67 μB per atom, changes by −1.22% when squeezed and by +1.17% when stretched, so d ln m/d ln V is 0.60."]}, "run_times": {"this_property": ["r²SCAN relaxation in a fixed cell, 5 runs (14 atoms, 250 k-points, spin-polarised): from 9 s (1 step) to 21 s (3 steps) on 16 vCPUs, summing to 86 s."]}}